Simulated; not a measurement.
{"formula": "LiPrO2", "space_group": "P2_1/c", "property": "point defect", "of": {"defect": "F on O's site", "site": ["O", "4e", 0.0733, 0.6305, 0.7961]}, "method": {"name": "r²SCAN supercell at one k-point, searched from several starting structures in PBEsol, corrected for its size, and set against HSE06's band edges", "program": "VASP 6.6.1, with our DFT code for the band edges and the permittivity, and pydefect 0.10.1 for the correction"}, "notes": ["Charges from +1 to −1 were calculated, in a supercell of 64 atoms whose images lie 9.5 Å apart. There, at one mean-value k-point, away from Γ, VASP relaxed twelve defect structures with PBEsol, and then, with r²SCAN, the best at each charge that the defect held. A relaxation stops, often at its first step in the second functional, once it is predicted to gain under 4 meV more in the first or 8 meV in the second, and that gain is counted. One that runs out of steps may have up to 50 meV left. The size correction (after Kumagai and Oba) uses a static permittivity of 15.1 to 19.5 by axis. Of two sites it is on the one that is lowest at a charge of +1, by 0.04 eV in PBEsol. Its other charges were started only there, and on another site its levels may differ.", "Aligned by the mean electrostatic potential, HSE06's valence-band top lies 0.74 eV below r²SCAN's, and its conduction-band bottom 0.22 eV above r²SCAN's, whose gap is 3.99 eV with the supercell's settings. The 4f electrons of Pr are held in the core, so any band edge, level or trapping that they would bring is left out. Unless it is said below, a deep level stays put while those edges move, so its depth changes by that edge's shift.", "The competing phases have Pr only as trivalent, so a real phase with another valence could raise the defect's least cost.", "The remaining notes are on the crystal's structure and ground state.", "Pr is calculated as trivalent, with its 4f electrons held in the core, so their moment and levels are left out. Its PAW file is pslibrary's, regenerated with an added f projector that was set by agreement with VASP.", "Pr's filled 4f level can really lie above the anions' bands, and narrow the gap greatly.", "The gap in r²SCAN is usually too narrow, unless a real 4f level lies inside it."], "caution": "Some of these results are doubtful; see the notes after them.", "structure": {"cell": {"a": 5.813, "b": 6.146, "c": 5.827, "beta": 102.26}, "sites": [["Li", "4e", 0.1638, 0.1418, 0.1888], ["Pr", "4e", 0.2989, 0.57, 0.1984], ["O", "4e", 0.0733, 0.6305, 0.7961], ["O", "4e", 0.4084, 0.2386, 0.9838]], "relaxed_in": "r²SCAN", "starting_structure": "a calculated one from the Materials Project"}, "values": {"host_band_gap_eV": 4.96, "stable_charges": [1, 0], "further_charges_may_be_stable": true, "transition_levels": [{"charges": "+1/0", "above_valence_band_eV": null, "below_conduction_band_eV": null}], "formation_energy_with_fermi_level_at_valence_band_top_eV": {"+1": -3.39, "0": null}, "formation_energy_with_fermi_level_in_mid_gap_eV": -0.91, "growth_for_these_energies": {"favours_the_defect": "most", "chemical_potentials_from_elements_at_0_K_eV": {"F": -6.26, "O": -5.84}, "in_equilibrium_with": ["solid LiF from the Materials Project", "solid LiPr₂O₃ from Alexandria"]}, "unpaired_electrons": {"+1": 0, "0": 1}}, "ground_state": {"method": "r²SCAN", "program": "our DFT code", "energy_above_hull_meV_per_atom": 0, "magnetic_order_without_4f_moments": "none"}, "notes_on_the_results": {"notes": ["It isn't known whether the defect can turn negative.", "At a charge of +1, it has 2 Li at 1.95 to 2.05 Å and 3 Pr at 2.53 to 2.59 Å, where O had 2 Li at 1.90 to 1.98 Å and 3 Pr at 2.40 to 2.50 Å. At a charge of 0 the defect has the localised electron. It is shared by two Pr, which close from 3.68 to 3.55 Å and hold 28% and 17% of its orbital.", "The following capture's numbers are only for information, and aren't settled, since the energy of one of its two charges isn't. At a charge of 0 the defect can capture a hole from the valence-band top, which frees 4.29 eV. The atoms then move, by 2.3 amu^½ Å in mass-weighted distance, and give 0.95 eV to phonons, so the emission peaks at 3.34 eV. Of that relaxation, 0.37 eV is the correction for the cell's size, mostly for the ions' polarisation beyond it. The motion and its forces are only those within the cell. By the forces that set off that motion, the phonons' mean energy is 51 meV, and so the Huang–Rhys factor is 19. That makes the band 0.52 eV wide at half its height in the cold, and 0.59 eV at 300 K. The two states' parabolas cross 3.0 eV up, which is the classical barrier to capture without light. Any error in HSE06's gap passes into these energies.", "These further numbers aren't settled. A state at a charge of −1 isn't counted, since this method can't put a further, loosely held electron on the same footing as the trapped first one. If it is counted, then by r²SCAN's own states, at +1, 0 and −1, without the trapped one, (0/−1) lies 0.06 eV below the conduction-band bottom.", "At a charge of 0 the electron is loosely trapped. In our tests such ones came out up to 1.1 eV deeper than in HSE06, so that charge's energy and levels aren't settled.", "These numbers aren't settled, and are only for information. With the Fermi level at the valence-band top, the formation energy came out at 0.90 eV at a charge of 0. A localised carrier's energy is from an orbital of the distorted cell without it, and moves with its band edge from r²SCAN to HSE06. Counted from the valence-band top, the runs put the level (+1/0) at 4.29 eV.", "F₂ and O₂ are taken as no richer than at 1000 K and 1 bar, and all else is at 0 K. With the Fermi level less than 3.39 eV above the valence-band top its energy is below zero, so it would form until it had pushed the Fermi level back.", "Only the nearest neighbours are listed, so longer bonds may be left out. HSE06 often makes so wide a gap too narrow, by a few tenths of an eV or, in the widest, by over 2 eV, so levels may lie further from one edge or both than is given, and one just inside the true gap may be missed. The edges' error also passes into the formation energies of charged states, and of those with a shallow or localised carrier.", "The remaining notes are on the crystal's structure and ground state.", "Learned potentials relaxed some other structures of this formula and put them higher, and DFT didn't calculate them, so one may still be lower."], "on_the_method": {"known_error": "Twenty donors' levels were 0.15 eV from measured ones on average, but the seven deeper than 0.1 eV were 0.4 off and the worst 1.4; formation energies were 0.5 eV off for Schottky and Frenkel pairs, nearly all in halides, and a like calculation of neutral oxygen vacancies was 0.8 eV off."}}, "run_times": {"this_property": ["Our DFT code, r²SCAN single point (16 atoms, 48 k-points): 10 s on 4 vCPUs (AMD EPYC).", "Our DFT code, HSE06 single point with band energies (16 atoms, 30 k-points, bands at 3 k-points): 73 s on 16 vCPUs (AMD EPYC).", "Our DFT code, r²SCAN single point with band energies (16 atoms, 90 k-points, bands at 4 k-points): 12 s on 4 vCPUs (AMD EPYC).", "Our DFT code, r²SCAN DFPT Γ-point phonons, permittivity and Born charges with their ground state (16 atoms, 48 k-points, 4×4×4 k-mesh for the field's response in a reduced basis, 128-point k-mesh for the sum of the electric susceptibility): 4.5 min on 16 vCPUs (AMD EPYC).", "pydefect, finite-size charge corrections, 16 runs: 1 to 3 s each on 4 vCPUs (AMD EPYC), summing to 32 s.", "Its runs, timed or not, include those on the perfect crystal, and any on an element, but not those behind its hull of competing phases."]}}